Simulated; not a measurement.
{"formula": "La2O2Te", "space_group": "I4/mmm", "property": "quasiparticle band gap", "method": {"name": "G₀W₀ from r²SCAN with the DFT code's correction for the incomplete basis and the self-energy's off-diagonal terms, without phonons or spin–orbit coupling, but for the values that name the coupling", "program": "The DFT code, with the basis correction and the off-diagonal terms from", "known_error": "In our tests on 3 compounds of La or Th, G₀W₀ from r²SCAN with the basis correction and the off-diagonal terms missed 3 measured band gaps by 0.4 eV on average (by 7% in the median) and by 0.6 at worst, and was always too wide. Spin–orbit coupling was included in those tests."}, "notes": ["For the gap with spin–orbit coupling, each band edge is moved as the coupling moves it in r²SCAN.", "Coordinates of k are in the reciprocal axes of the conventional cell."], "caution": "Some of these results are doubtful; see the notes after them.", "values": {"band_gap_eV": 3.25, "gap_type": "indirect", "valence_top_at": "near k = (0.33, 0, 0)", "conduction_bottom_at": "near k = (0.4, 0.4, 1)", "least_direct_gap_eV": 3.54, "least_direct_gap_at": "zone-boundary point k = (0, 0, 1)", "numerical_error_eV": 0.28, "quasiparticle_weight_at_valence_top": 0.79, "quasiparticle_weight_at_conduction_bottom": 0.8, "gap_between_the_same_states_in_r²SCAN_eV": 2.48, "gap_between_the_same_states_with_bare_exchange_eV": 8.3, "band_gap_with_spin_orbit_eV": 3.09, "valence_top_with_spin_orbit_at": "Γ", "least_direct_gap_with_spin_orbit_eV": 3.28}, "structure": {"cell": {"a": 4.131, "c": 13.159}, "sites": [["La", "4e", 0, 0, 0.3409], ["O", "4d", 0, 0.5, 0.25], ["Te", "2a", 0, 0, 0]], "relaxed_in": "r²SCAN", "starting_structure": "a measured one from the Crystallography Open Database"}, "ground_state": {"method": "r²SCAN", "program": "dft", "energy_above_hull_meV_per_atom": 0, "band_gap_eV": 2.46, "band_gap_with_spin_orbit_eV": 2.27, "magnetic_order": "none"}, "notes_on_the_results": {"notes": ["In r²SCAN the conduction-band bottom is at the zone-boundary point k = (0, 0, 1), where G₀W₀'s band is too near its own bottom to tell which is lower.", "On 72 k-points, with the screening and the empty bands cut off at 100 eV, G₀W₀'s gap is an unconverged 3.14 eV between the two states that form the edges with the basis correction, but before the bands mix. Extrapolating the mesh, from 32 and 72 points, changes that by +0.02 eV. The DFT code's own correction for the incomplete basis, taken from two further runs on that finer mesh, one without it and one with it and with the program's own choice of bands and screening cutoff, changes it by +0.10 eV. The self-energy's off-diagonal terms, which let the bands mix, are from one more run on that mesh, with more bands, and change the gap by 0.00 eV. An edge lies between the mesh's points, where the correction is interpolated. The numerical error is about ±0.28 eV, mostly from the basis. The basis's share of that error isn't measured for this crystal, but is taken as 40% of the correction, and at least 0.25 eV. That of the mixing is taken as 1% of the gap.", "r²SCAN can mix the empty f levels of La with the d levels, which the off-diagonal terms can undo.", "The weights Z, the gaps between the same states and any remark on the bands' order are for the states before they mix.", "The compact f levels of La converge very slowly with the basis in GW, so where they form a band edge, the gap rests on the DFT code's correction for that basis, and may be off by a few tenths of an eV.", "The quasiparticle equation is linearised, but for the off-diagonal terms' effect, which is the difference between its roots with and without them. The weights Z are from the runs without the basis correction.", "The DFT code gives the quasiparticle levels and their correction for the basis, and our own scripts extrapolate them in k-points and interpolate them onto a denser mesh of k-points."]}, "run_times": {"this_property": ["G₀W₀@r²SCAN quasiparticle energies with their ground state, 2 runs (5 atoms, 280 bands, 100 eV screening cutoff): 34 s (32 k-points) and 75 s (72 k-points) on 4 vCPUs (Intel Xeon).", "r²SCAN single point with band energies (5 atoms, 100 k-points, bands at 10 k-points): 13 s on 4 vCPUs (Intel Xeon).", "G₀W₀@r²SCAN quasiparticle energies without the basis correction, with their ground state (5 atoms, 72 k-points, 280 bands, 100 eV screening cutoff): 38 s on 4 vCPUs (Intel Xeon).", "G₀W₀@r²SCAN quasiparticle energies with the basis correction, with their ground state (5 atoms, 72 k-points, 210 bands, 100 eV screening cutoff): 42 s on 4 vCPUs (Intel Xeon).", "G₀W₀@r²SCAN quasiparticle energies with the basis correction and off-diagonal terms, with their ground state (5 atoms, 72 k-points, 246 bands, 100 eV screening cutoff): 78 s on 4 vCPUs (Intel Xeon).", "r²SCAN+SOC single point with band energies (5 atoms, 100 k-points, with a search for the band edges over many further k-points): 7 s on 16 vCPUs (Intel Xeon).", "Together these used 21 vCPU-minutes."]}}